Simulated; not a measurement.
{"formula": "Fr2KLaCl6", "space_group": "Fm-3m", "property": "refractive index and optical absorption", "method": {"name": "r²SCAN+rVV10 by independent particles, moved to HSE06's gap, without excitons, local fields, phonons or spin–orbit coupling", "program": "dft", "known_error": "In our tests on 54 crystals with direct gaps over 1.2 eV, it missed the refractive index measured below the gap by 3% on average, while Abbe numbers were about a quarter too high, and absorption near the edge was often only half the measured."}, "notes": ["r²SCAN+rVV10 misplaces the f levels of La, so the transitions from or to them are unreliable.", "The onsets rest on HSE06's gap, which is too narrow in such halides, and leave out excitons, which lower a real edge and so take back part of that error. In our tests on five, that gap lay from 1.5 eV under the measured edge of absorption to 0.3 above it.", "The remaining notes are on the crystal's structure and ground state.", "Nearly all the compounds of Fr from which the hull is built are copies of like elements' compounds, so a missing competing phase is likelier than usual.", "The gap of a halide in r²SCAN+rVV10 is typically 25 to 35% too narrow, by our tests."], "structure": {"cell": {"a": 11.384}, "sites": [["Fr", "8c", 0.25, 0.25, 0.25], ["K", "4a", 0, 0, 0], ["La", "4b", 0.5, 0.5, 0.5], ["Cl", "24e", 0.2578, 0, 0]], "relaxed_in": "r²SCAN+rVV10", "starting_structure": "a guess, made by putting other elements into another crystal's structure, with its cell estimated from like compounds, by learned potentials and a fit to DFT's volumes"}, "values": {"refractive_index_at_long_wavelengths": 1.65, "electronic_permittivity": 2.71, "refractive_index_at_589_nm": 1.67, "abbe_number": 42, "onset_of_direct_absorption_at_1_per_μm_eV": 6.33, "onset_above_band_gap_eV": 0.11, "onset_of_direct_absorption_at_10_per_μm_eV": 6.42, "direct_absorption_at_589_nm_per_μm": 0, "efficiency_of_an_ideal_solar_cell_0.5_μm_thick_by_direct_absorption_percent": 0.0}, "ground_state": {"method": "r²SCAN+rVV10", "program": "dft", "energy_above_hull_meV_per_atom": 30, "magnetic_order": "none"}, "notes_on_the_results": {"notes": ["Every transition is moved up by 0.70 eV, which makes the least direct gap 6.22 eV, as in HSE06. That is also its band gap.", "The transition across r²SCAN+rVV10's least direct gap, at Γ, is forbidden or nearly so: its Kane energy 2|p|²/m is under 0.01 eV. The first transition at that point whose mean Kane energy is 1 eV or more lies 0.18 eV higher.", "Up to 13 eV, the mean ε₂, smoothed by 0.1 eV, has 5 peaks, of which the lowest in energy and the most prominent are 1.2 at 6.6 eV, 4.1 at 7.2 eV, 3.3 at 8.9 eV and 4.6 at 10.1 eV."]}, "run_times": {"this_property": ["HSE06 single point with band energies (10 atoms, 16 k-points, bands at 2 k-points): 13 s on 16 vCPUs (Intel Xeon).", "r²SCAN+rVV10 single point with independent-particle optics, 2 runs (10 atoms, 4×4×4 k-mesh): 30 s (1 k-point for the optics, 50 empty bands) and 3.1 min (80 empty bands, k·p interpolation between the k-points) on 4 vCPUs (Intel Xeon).", "Together these used 18 vCPU-minutes."]}}